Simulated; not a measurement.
{"material": "amorphous Hf₇₆Al₁₃Zr₁₁ oxide", "family": "amorphous high-κ oxides", "design": {"base": "Hf", "second": "Zr", "second_percent": 11, "third": "Al", "third_percent": 13, "fourth": null, "fourth_percent": 0, "nitrogen": 0}, "nominal_atomic_percent": {"Al": 4.43, "Hf": 25.89, "O": 65.93, "Zr": 3.75}, "method": "One cell of this glass, which learned potentials quenched from the melt and DFT then relaxed. One cell's values scatter about the glass's. Springs kept the hot anions from pairing. So fast a quench leaves more disorder than a real glass has, and the composition may really crystallise or unmix. VASP then calculated the cells in r²SCAN+rVV10 at one k-point, without spin. A cell counts as relaxed if no force is over 0.15 eV/Å. A learned potential proposes how the ions follow a strain or a field, and directions in which it slides are pinned. That can leave one cell's modulus a fifth too high. The moduli are Voigt's averages, an upper bound. Neighbours are counted within 1.32 times the cation's usual distance to its three nearest anions, and their means are over the cations. The mean bond length averages each kind of bond's median. The formation energy is from the elements' crystals and molecules, whose runs had their own cutoff and k-meshes, with no correction. The electrons' responses are plain r²SCAN's. The spectrum is of independent electrons on a finer mesh, with the empty bands raised by HSE06's shift. Tauc's line is fitted where α is 30,000 to 200,000 per cm, and no gap is given where it ends well below the cells' lowest transitions. The index is at 633 nm, from ε∞ in a finite field, with that spectrum's dispersion.", "check_against_measurements": {"summary": "Against measurements on dense films and bulk glasses of oxides and oxynitrides, this method's mean error, and its root-mean-square error in a change, were: density 1% low and 5% (45 cases); Young's modulus 18% low and 21% (29 cases); index 1% high and 3% (34 cases); dielectric constant κ 3% low and 37% (76 cases); Tauc gap 13% low and 23% (31 cases, and 1 with no value). Over amorphous materials of all sorts, they were 1% high and 2% for 50 bond lengths, and 1% high and 13% for 53 coordination numbers. No formation energy or thermal conductivity was compared.", "properties": {"density": {"bar": "met", "least_change_taken_as_resolved": "12%"}, "Young's modulus": {"bar": "missed, with an error in a change of 21% (23% among films), against a bar of 11% and 64% for predicting no change", "least_change_taken_as_resolved": "26%"}, "refractive index": {"bar": "missed, with an error in a change of 4.1% among films, against a bar of 3.5% and 19% for predicting no change", "least_change_taken_as_resolved": "7%"}, "dielectric constant κ": {"bar": "missed, with an error in a change of 37% (45% among films), against a bar of 15% and 90% for predicting no change", "least_change_taken_as_resolved": "57%"}, "Tauc gap": {"bar": "missed, with an error in a change of 23%, against a bar of 9% and 39% for predicting no change", "least_change_taken_as_resolved": "26%"}, "mean bond length": {"bar": "missed, with an error in a change of 2.7% among films, against a bar of 2% and 22% for predicting no change", "least_change_taken_as_resolved": "4%"}, "mean coordination number": {"bar": "missed, with an error in a change of 13% (15% among films), against a bar of 10% and 69% for predicting no change", "least_change_taken_as_resolved": "17%"}}}, "atoms_in_the_cell": {"Al": 4, "Hf": 26, "O": 66, "Zr": 4}, "density_g_per_cm3": 8.482, "youngs_modulus_gpa": 159.434, "mean_coordination": 6.353, "mean_bond_length_angstrom": 2.096, "formation_energy_ev_per_atom": -3.694, "static_dielectric_constant": 18.614, "refractive_index": 2.07, "tauc_gap_ev": 5.586, "bulk_modulus_gpa": 136.726, "shear_modulus_gpa": 61.055, "electronic_dielectric_constant": 4.164, "hse06_gap_between_levels_at_gamma_ev": 5.666, "failures": [], "structure_from_the_learned_potential": {"cubic_cell_side_angstrom": 10.667, "positions_angstrom": {"Al": [[5.684, 8.44, 9.537], [10.459, 9.877, 3.751], [7.033, 5.98, 2.782], [9.831, 2.156, 8.484]], "Hf": [[7.563, 0.493, 9.46], [0.034, 5.842, 9.052], [9.702, 0.705, 1.281], [3.859, 0.749, 9.327], [7.063, 3.323, 6.89], [1.14, 0.039, 6.752], [6.922, 1.103, 4.052], [5.023, 0.205, 1.621], [7.592, 8.744, 1.418], [1.165, 7.188, 4.604], [10.129, 6.228, 1.395], [10.584, 9.398, 9.578], [4.273, 7.046, 2.749], [5.712, 10.513, 6.854], [8.017, 3.861, 0.239], [5.637, 6.861, 6.014], [1.765, 2.108, 2.938], [0.554, 3.722, 6.204], [1.428, 3.254, 10.414], [8.75, 9.25, 6.26], [4.589, 3.387, 1.831], [7.478, 6.229, 8.805], [3.333, 4.599, 7.702], [2.945, 6.238, 10.651], [8.917, 6.107, 5.768], [3.977, 2.135, 5.583]], "O": [[0.39, 3.173, 4.21], [7.348, 10.347, 5.406], [4.173, 7.496, 9.792], [8.154, 2.001, 8.006], [4.751, 8.777, 6.032], [3.353, 4.487, 9.693], [4.835, 0.337, 4.688], [5.647, 6.072, 4.093], [5.705, 1.908, 2.665], [10.487, 7.576, 10.447], [2.595, 3.227, 1.423], [1.023, 5.302, 0.176], [2.202, 0.821, 5.059], [10.247, 9.479, 7.612], [6.006, 1.744, 6.06], [2.038, 8.87, 6.167], [2.549, 3.477, 6.168], [10.185, 10.497, 5.367], [1.805, 6.968, 8.866], [9.384, 4.324, 1.758], [0.601, 6.3, 2.982], [8.945, 5.626, 10.258], [9.244, 6.667, 7.832], [4.165, 9.123, 2.762], [6.093, 7.416, 2.052], [8.299, 5.357, 4.008], [0.389, 2.258, 1.167], [3.764, 6.384, 6.972], [9.272, 9.585, 2.481], [6.019, 7.368, 8.02], [3.612, 2.99, 3.703], [1.385, 9.038, 3.592], [1.865, 9.847, 8.612], [10.114, 3.535, 9.537], [3.649, 0.747, 7.131], [9.93, 7.934, 5.065], [8.722, 9.787, 0.012], [6.155, 9.913, 0.026], [6.655, 4.464, 1.684], [4.066, 5.423, 1.549], [4.687, 1.876, 0.373], [6.72, 10.216, 2.564], [7.018, 4.292, 9.146], [7.051, 5.41, 6.696], [0.443, 0.578, 2.867], [8.63, 1.647, 2.901], [3.187, 7.278, 4.421], [3.073, 0.592, 2.516], [1.221, 4.517, 8.043], [4.647, 9.542, 8.49], [7.448, 9.798, 7.9], [4.941, 3.675, 6.97], [8.032, 1.853, 0.307], [9.207, 4.063, 6.429], [2.575, 7.577, 1.463], [7.585, 2.926, 4.834], [0.29, 1.898, 7.155], [7.096, 7.586, 10.254], [0.687, 10.197, 0.552], [2.31, 1.97, 9.258], [8.449, 6.987, 2.076], [5.792, 1.103, 8.649], [3.54, 10.154, 0.238], [9.879, 0.747, 9.5], [7.519, 7.667, 5.734], [0.396, 5.732, 5.77]], "Zr": [[9.12, 3.471, 3.619], [3.359, 9.651, 4.612], [3.132, 8.243, 7.915], [2.195, 9.583, 1.638]]}}, "structure_relaxed_by_dft": {"cubic_cell_side_angstrom": 10.65, "positions_angstrom": {"Al": [[5.675, 8.426, 9.517], [10.443, 9.844, 3.744], [7.021, 5.968, 2.773], [9.803, 2.146, 8.472]], "Hf": [[7.542, 0.488, 9.446], [0.021, 5.848, 9.032], [9.692, 0.7, 1.268], [3.835, 0.737, 9.307], [7.059, 3.323, 6.881], [1.148, 0.049, 6.739], [6.909, 1.102, 4.045], [5.014, 0.205, 1.623], [7.582, 8.724, 1.42], [1.179, 7.172, 4.62], [10.125, 6.207, 1.402], [10.555, 9.38, 9.561], [4.264, 7.042, 2.741], [5.708, 10.499, 6.84], [8.02, 3.849, 0.221], [5.612, 6.854, 6.003], [1.759, 2.111, 2.942], [0.548, 3.711, 6.205], [1.417, 3.252, 10.399], [8.741, 9.238, 6.253], [4.578, 3.382, 1.817], [7.46, 6.219, 8.785], [3.324, 4.57, 7.703], [2.928, 6.238, 10.646], [8.899, 6.106, 5.753], [3.979, 2.145, 5.571]], "O": [[0.388, 3.16, 4.21], [7.342, 10.338, 5.406], [4.162, 7.485, 9.776], [8.133, 1.977, 7.982], [4.749, 8.768, 6.018], [3.342, 4.481, 9.692], [4.846, 0.345, 4.676], [5.647, 6.064, 4.078], [5.694, 1.91, 2.657], [10.474, 7.564, 10.453], [2.59, 3.216, 1.416], [1.014, 5.289, 0.17], [2.203, 0.829, 5.041], [10.245, 9.476, 7.596], [6.0, 1.747, 6.051], [2.031, 8.858, 6.16], [2.54, 3.466, 6.165], [10.176, 10.485, 5.35], [1.78, 6.976, 8.856], [9.37, 4.308, 1.747], [0.616, 6.269, 2.994], [8.93, 5.625, 10.234], [9.222, 6.684, 7.814], [4.158, 9.115, 2.754], [6.082, 7.412, 2.047], [8.287, 5.344, 3.997], [0.382, 2.255, 1.176], [3.756, 6.36, 6.979], [9.27, 9.552, 2.463], [6.007, 7.369, 8.0], [3.601, 2.995, 3.698], [1.385, 9.004, 3.594], [1.88, 9.858, 8.6], [10.07, 3.515, 9.539], [3.642, 0.74, 7.106], [9.923, 7.922, 5.054], [8.712, 9.759, 0.001], [6.144, 9.888, 0.028], [6.649, 4.464, 1.667], [4.049, 5.416, 1.545], [4.669, 1.871, 0.364], [6.708, 10.198, 2.565], [7.019, 4.263, 9.108], [7.036, 5.414, 6.683], [0.475, 0.542, 2.845], [8.635, 1.621, 2.911], [3.202, 7.264, 4.429], [3.08, 0.594, 2.523], [1.211, 4.509, 8.05], [4.644, 9.527, 8.477], [7.44, 9.776, 7.895], [4.938, 3.683, 6.94], [8.021, 1.841, 0.316], [9.182, 4.058, 6.443], [2.569, 7.582, 1.461], [7.567, 2.931, 4.821], [0.279, 1.891, 7.148], [7.082, 7.569, 10.239], [0.698, 10.198, 0.519], [2.3, 1.985, 9.217], [8.441, 6.969, 2.077], [5.77, 1.098, 8.635], [3.532, 10.135, 0.243], [9.853, 0.742, 9.487], [7.505, 7.66, 5.714], [0.391, 5.714, 5.772]], "Zr": [[9.105, 3.457, 3.609], [3.361, 9.646, 4.598], [3.122, 8.229, 7.913], [2.174, 9.593, 1.65]]}}, "run_times": ["melt and quench on the learned potential PET-MAD-S 1.6 (with VASP's single points, to correct its pressure), 6 runs (100 to 102 atoms): 3,265 to 7,566 s each on 4 vCPUs (AMD EPYC, Intel Xeon).", "r²SCAN+rVV10 relaxation in VASP, 6 runs (100 to 102 atoms): 274 to 458 s each on 16 vCPUs (AMD EPYC, Intel Xeon).", "r²SCAN response to a field in VASP, 4 runs (100 to 102 atoms): 745 to 2,833 s each on 16 vCPUs (AMD EPYC, Intel Xeon).", "r²SCAN+rVV10 force constants in VASP, 4 runs (100 to 102 atoms): 513 to 777 s each on 16 vCPUs (AMD EPYC, Intel Xeon).", "r²SCAN+rVV10 elastic constants in VASP, 6 runs (100 to 102 atoms): 849 to 1,297 s each on 16 vCPUs (AMD EPYC, Intel Xeon).", "HSE06 levels in VASP, 4 runs (100 to 102 atoms): 192 to 214 s each on 16 vCPUs (AMD EPYC, Intel Xeon).", "r²SCAN optical spectrum in VASP, 4 runs (100 to 102 atoms): 576 to 693 s each on 16 vCPUs (AMD EPYC, Intel Xeon)."]}